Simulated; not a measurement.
{"formula": "Sr2ZnWO6", "space_group": "Fm-3m", "property": "band gap under pressure", "method": {"name": "r²SCAN, from cells of slightly less and more volume with the shape and atoms relaxed, at 0 K", "program": "dft", "known_error": "In our tests of r²SCAN on nine mostly stiff crystals without moments, the gap's dE/d ln V was on average 1.0 eV from the measured one and its dE/dP 7 meV per GPa, though a soft crystal's error per GPa can be many times that."}, "notes": ["The slopes leave out spin–orbit coupling, which can change them.", "The remaining notes are on the crystal's structure and ground state.", "A real form can lie above another if it is made at high pressure or temperature. DFT can also misrank two forms, as r²SCAN puts rutile above anatase, and hcp Co above bcc.", "In a wide-gap oxide of Ti, V, Nb, Ta, Mo or W, the gap in r²SCAN is typically 0 to 15% below the measured edge of absorption, by our tests.", "With spin–orbit coupling a gap in r²SCAN is usually too narrow, so it needn't be nearer the real one than the gap without."], "caution": "Some of these results are doubtful; see the notes after them.", "structure": {"cell": {"a": 7.944}, "sites": [["Sr", "8c", 0.25, 0.25, 0.25], ["Zn", "4a", 0, 0, 0], ["W", "4b", 0.5, 0.5, 0.5], ["O", "24e", 0.2594, 0, 0]], "relaxed_in": "r²SCAN", "starting_structure": "a calculated one from the Materials Project"}, "values": {"gap_slope_with_pressure_meV_per_GPa": -17.1, "gap_slope_with_log_volume_eV": 2.62, "least_direct_gap_slope_with_log_volume_eV": null, "hydrostatic_bulk_modulus_GPa": 154}, "ground_state": {"method": "r²SCAN", "program": "dft", "energy_above_hull_meV_per_atom": 12, "band_gap_eV": 3.28, "band_gap_with_spin_orbit_eV": 3.17, "magnetic_order": "none"}, "notes_on_the_results": {"notes": ["With 2% less and more volume (steps of 0.02 in ln V), and the shape and atoms relaxed, the pressure changes by +3.22 and −2.92 GPa, which is a bulk modulus of 154 GPa.", "The r²SCAN gap changes by −54 meV when squeezed and by +51 meV when stretched, so dE/d ln V is 2.62 eV and dE/dP is −17.1 meV per GPa.", "The least direct gap changes by −43 meV when squeezed and by −17 meV when stretched. Those make no single slope. The squeezed side alone gives a dE/d ln V of 2.17 eV and the stretched side −0.84, and neither counts as a result.", "The remaining notes are on the crystal's structure and ground state.", "The crystal lies 12 meV per atom above another structure of this formula, a measured one (COD 1563083) in space group P2_1/c."]}, "run_times": {"this_property": ["r²SCAN relaxation in a fixed cell, 3 runs (10 atoms, 7×7×7 k-mesh): from 10 s (1 step) to 11 s (3 steps) on 4 vCPUs (AMD EPYC), summing to 32 s.", "r²SCAN single point with band energies, 3 runs (10 atoms, 4×4×4 k-mesh): from 7 s (bands at 22 k-points) to 8 s (bands at 24 k-points) on 4 vCPUs (AMD EPYC), summing to 22 s.", "Together these used 3.6 vCPU-minutes."]}}